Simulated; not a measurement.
{"formula": "ScFeZn4", "space_group": "F-43m", "property": "plasma frequency and Fermi velocity", "method": {"name": "r²SCAN", "program": "The DFT code and BoltzTraP2 26.3.1", "known_error": "In our tests on 28 metals, its plasma frequencies missed the measured ones by 13% in the median and were mostly too high, most of all in the magnets Fe and FeSn, at 1.7 and 2.6 times the measured."}, "notes": ["BoltzTraP2 interpolated the bands from 826 irreducible k-points. The sums over the Fermi surface are at 300 K, without spin–orbit coupling, averaged over magnetic domains. The plasma frequency is Drude's, unscreened. All electrons are taken to have one mean free path λ, which isn't calculated. Correlations that make electrons heavier are left out.", "These are the figures of the magnetic order that is given, and can change much with that order.", "The remaining notes are on the crystal's structure and ground state.", "r²SCAN puts the magnetic metals Cr, Fe and Co too low in energy beside many of their compounds, so one that has been made can seem unstable, most of all where that element is among its competing phases.", "r²SCAN can give a metal moments that are too large, or that the real one lacks, and can choose the wrong order."], "caution": "The crystal's structure or ground state is in some doubt; see the notes after the results.", "structure": {"cell": {"a": 7.074}, "sites": [["Sc", "4a", 0, 0, 0], ["Fe", "4c", 0.25, 0.25, 0.25], ["Zn", "16e", 0.6245, 0.6245, 0.6245]], "relaxed_in": "r²SCAN", "starting_structure": "a calculated one from the Alexandria database"}, "values": {"plasma_frequency_eV": 2.18, "rms_fermi_velocity_1e5_m_per_s": 2.57, "resistivity_times_mean_free_path_1e-16_ohm_m2": 29.1}, "ground_state": {"method": "r²SCAN", "program": "dft", "energy_above_hull_meV_per_atom": 102, "magnetic_order": "antiferromagnetic", "kind_of_order_is_decided_in_this_method": false}, "notes_on_the_results": {"notes": ["On their own k-mesh, these sums have 0.40 states per eV and atom at the Fermi level.", "The remaining notes are on the crystal's structure and ground state.", "The magnetic order is undecided, since the lowest states are too close to rank with confidence."]}, "run_times": {"this_property": ["r²SCAN single point with band energies, 7 runs (12 atoms, 512 k-points, spin-polarised): from 15 s (bands at 58 k-points) to 4.0 min (bands at 826 k-points) on 16 vCPUs, summing to 11 min.", "BoltzTraP2, band interpolation and Boltzmann transport, 4 runs (12 atoms, 12 bands): from 7 s (826 irreducible k-points) to 11 s (396 irreducible k-points) on 4 vCPUs (AMD EPYC), summing to 35 s.", "Together these used 2.9 vCPU-hours."]}}